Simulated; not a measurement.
{"formula": "TiFeCoGa", "space_group": "F-43m", "property": "Mössbauer parameters", "of": {"nucleus": "57Fe"}, "method": {"name": "r²SCAN", "program": "dft", "known_error": "In our tests its isomer shifts missed 37 measured ones by 0.07 mm/s on average, and its splittings were typically a quarter off, but far more in FeSi, FeP and FeSe and where d orbitals are nearly degenerate."}, "notes": ["The parameters are for atoms at rest. Velocities are for the γ ray of 14.41 keV.", "The isomer shift is against α-iron, at room temperature, from the density at the nucleus by a straight line that is fitted to the measured shifts of 37 sites.", "The remaining notes are on the crystal's structure and ground state.", "r²SCAN puts the magnetic metals Cr, Fe and Co too low in energy beside many of their compounds, so one that has been made can seem unstable, most of all where that element is among its competing phases.", "In an intermetallic compound, boride, carbide or silicide of a transition metal, the gap in r²SCAN can be too wide as well as too narrow."], "structure": {"cell": {"a": 5.758}, "sites": [["Ti", "4a", 0, 0, 0], ["Fe", "4c", 0.25, 0.25, 0.25], ["Co", "4d", 0.75, 0.75, 0.75], ["Ga", "4b", 0.5, 0.5, 0.5]], "relaxed_in": "r²SCAN", "starting_structure": "a calculated one from the Materials Project"}, "values": {"sites": {"Fe": {"isomer_shift_mm_per_s": 0.16, "quadrupole_splitting_mm_per_s": 0}}}, "ground_state": {"method": "r²SCAN", "program": "dft", "energy_above_hull_meV_per_atom": 43, "magnetic_order": "none"}, "notes_on_the_results": {"notes": ["By Löwdin's projections, Fe's d orbitals hold 7.06 electrons. These counts move charge from anions to cations, so they compare only between sites with like neighbours, and to about 0.03 electron."]}, "run_times": {"this_property": ["r²SCAN single point with electric field gradients, 2 runs (4 atoms): 20 s (20×20×20 k-mesh) and 38 s (28×28×28 k-mesh) on 4 vCPUs (AMD EPYC).", "r²SCAN single point (4 atoms, 16×16×16 k-mesh): 14 s on 4 vCPUs (AMD EPYC).", "Together these used 4.8 vCPU-minutes."]}}